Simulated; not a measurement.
{"formula": "VCoNiPt", "space_group": "Pmmm", "property": "magnetic moments under pressure", "method": {"name": "r²SCAN, from cells of slightly less and more volume with the shape and atoms relaxed, at 0 K", "program": "dft", "known_error": "In our tests of r²SCAN on three strongly magnetic metals, the net moment's fall with pressure was within 12% of the measured one in two of them, but three times too small in YFe₂, and in 29 crystals whose d ln m/d ln V was 1 or more, another meta-GGA found no magnetic order in half, and typically differed by a factor of two in the rest."}, "notes": ["The values leave out spin–orbit coupling.", "The remaining notes are on the crystal's structure and ground state.", "r²SCAN puts the magnetic metals Cr, Fe and Co too low in energy beside many of their compounds, so one that has been made can seem unstable, most of all where that element is among its competing phases.", "r²SCAN can give a metal moments that are too large, or that the real one lacks, and can choose the wrong order."], "structure": {"cell": {"a": 3.628, "b": 3.637, "c": 3.766}, "sites": [["V", "1a", 0, 0, 0], ["Co", "1f", 0.5, 0.5, 0], ["Ni", "1d", 0.5, 0, 0.5], ["Pt", "1g", 0, 0.5, 0.5]], "relaxed_in": "r²SCAN", "starting_structure": "a calculated one from the Alexandria database"}, "values": {"log_moment_slope_with_log_volume": 2.29, "hydrostatic_bulk_modulus_GPa": 207}, "ground_state": {"method": "r²SCAN", "program": "dft", "energy_above_hull_meV_per_atom": 75, "magnetic_order": "ferrimagnetic"}, "notes_on_the_results": {"notes": ["With 2% less and more volume (steps of 0.02 in ln V), and the shape and atoms relaxed, in the same magnetic order, the pressure changes by +4.35 and −3.93 GPa, which is a bulk modulus of 207 GPa. Each 1% of volume changes a by 0.34%, b by 0.34% and c by 0.32%.", "The integral of the spin density's size, which is 0.97 μB per atom, changes by −4.63% when squeezed and by +4.53% when stretched, so d ln m/d ln V is 2.29. The net moment changes by −0.003 and +0.003 μB per formula unit."]}, "run_times": {"this_property": ["r²SCAN relaxation in a fixed cell, 6 runs (4 atoms, 4,056 k-points, spin-polarised, 1 step): 11 to 30 s each on 16 vCPUs, summing to 1.8 min."]}}